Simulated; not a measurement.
{"formula": "Ag2SO3", "space_group": "P2_1/c", "property": "lattice thermal conductivity", "of": {"temperature_K": 300}, "method": {"name": "the phonons' Boltzmann equation with three-phonon, four-phonon and isotope scattering, and wave-like tunnelling between branches, on forces from r²SCAN", "program": "The DFT code, phono3py 4.13 and FourPhonon 1.3, with our own scripts for the force constants", "known_error": "In our tests near 300 K, some in PBEsol, crystals that were too anharmonic for this method or had imaginary modes came out at 0.3 to 4 times the measured value."}, "notes": ["An element's sites are numbered in the order in which the structure lists them.", "Wavevectors q are in the reciprocal axes of the conventional cell.", "The remaining notes are on the crystal's structure and ground state.", "r²SCAN puts Cu's and Ag's filled d levels too high, so such a compound's gap is typically 0.8 to 1.5 eV too narrow, and can close."], "caution": "Some of these results are doubtful; see the notes after them.", "structure": {"cell": {"a": 4.603, "b": 8.01, "c": 10.276, "beta": 111.88}, "sites": [["Ag", "4e", 0.069, 0.0217, 0.2027], ["Ag", "4e", 0.3652, 0.1129, 0.5641], ["S", "4e", 0.313, 0.7076, 0.6201], ["O", "4e", 0.1644, 0.6238, 0.1281], ["O", "4e", 0.3086, 0.6944, 0.4721], ["O", "4e", 0.3462, 0.2196, 0.784]], "relaxed_in": "r²SCAN", "starting_structure": "a measured one from the Crystallography Open Database"}, "values": {"conductivity_W_per_m_K": null}, "ground_state": {"method": "r²SCAN", "program": "dft", "energy_above_hull_meV_per_atom": 97, "magnetic_order": "none"}, "notes_on_the_results": {"notes": ["The conductivity isn't settled, since at 300 K the calculated widths of its phonons are on average 9.1% of their frequencies, and we trust this perturbation theory only up to 8%. The fitted force constants give no imaginary phonon.", "The solution itself came to 0.62 W/(m K), as a mean over directions. That and the figures below may be far off, and count as no values. In our tests, crystals that were too anharmonic mostly came out at 0.4 to 0.9 times their measured conductivities, but CuI at 4 times. The force constants were fitted to the forces in 70 randomly displaced supercells, with Born charges found by perturbation theory with r²SCAN.", "By direction, the solution came to 0.58 W/(m K) along a, 0.61 along b and 0.66 along c.", "The heat capacity is 2.19 MJ/(m³ K). In displacements as large as classical thermal motion's, the cubic forces are 17% of the harmonic ones. The strongest bonds set that figure, which says little of a loosely held atom. Over all the modes, most of which carry little heat, the phonons' widths are on average 9.1% of their frequencies. Four-phonon collisions make 24% of the scattering of those that carry the heat.", "Half of the heat is carried by phonons below 28 cm⁻¹, and nine tenths below 115, in a spectrum that reaches 1027 and whose widest gap runs from 620 to 883. Half is carried by free paths of over 4.4 nm, in modes that hold 0.91% of the heat capacity. Half is carried by phonons that are faster than 1.3 km/s, and half by those that live longer than 3.5 ps. These medians follow whichever modes still carry the heat, so more scattering can raise them.", "By frequency, in steps of 25 cm⁻¹ from zero, the shares of the heat are 41, 31, 8, 6, 5, 1, 2, 0 and 1%, with 5% above 225. By branch, counted from the lowest at each wavevector, the first 6 carry 22, 24, 18, 4, 3 and 1%, and the other 66 together 28%.", "These are the 8 modes with the largest shares of the heat on this mesh of 275 wavevectors, each with its number of equivalent wavevectors, its frequency, speed and lifetime, and their joint share: branch 3 at q = (0, 0, 1/5), ×2, 23 cm⁻¹, 3.1 km/s, 12 ps, 5.2%; branch 3 at q = (1/11, 0, −1/5), ×2, 28 cm⁻¹, 3.2 km/s, 8.5 ps, 4.0%; branch 2 at q = (1/11, 1/5, −1/5), ×4, 18 cm⁻¹, 1.5 km/s, 16 ps, 3.1%; branch 3 at q = (1/11, 0, 0), ×2, 23 cm⁻¹, 3.0 km/s, 5.8 ps, 2.4%; branch 2 at q = (0, 1/5, 0), ×2, 15 cm⁻¹, 1.7 km/s, 12 ps, 2.1%; branch 1 at q = (1/11, 0, 0), ×2, 12 cm⁻¹, 1.6 km/s, 18 ps, 2.1%; branch 2 at q = (0, 0, 1/5), ×2, 13 cm⁻¹, 1.8 km/s, 14 ps, 2.1%; branch 1 at q = (1/11, 0, −1/5), ×2, 9 cm⁻¹, 1.2 km/s, 29 ps, 1.8%. The modes nearest Γ also stand for the longer waves that the mesh misses, so their shares, and those of the lowest frequencies, depend on the mesh. The four-phonon rates are sampled at random, so the lifetime and share of a mode that is scattered mostly that way can be far off.", "It would be 18% higher without four-phonon scattering, the same with one isotope of each element, and the same by relaxation times. Tunnelling between modes gives 50% of it, or 0.31 W/(m K), which is left out of the shares of the heat above. Our own correction for the longest sound waves, which phono3py's mesh samples poorly, gives 7% of the conductivity. In grains of 100 nm, whose walls scatter every phonon, it is 0.59 W/(m K), or 95% as much. That includes 0.31 W/(m K) of tunnelling, which was calculated again with the walls' scattering added to the modes' widths. Of the heat in those grains, tunnelling aside, half is carried below 31 cm⁻¹ and nine tenths below 120, and the lowest three branches carry 61%. With tunnelling, the conductivity within such a grain is 0.55 W/(m K) along a, 0.59 along b and 0.62 along c. Tunnelling isn't calculated again for the mean values without four-phonon scattering and with one isotope of each element, but is held at 0.31 W/(m K).", "By the fitted force constants, the lowest optical mode at Γ is 44 cm⁻¹, with 83% of its kinetic energy on Ag (43% on Ag2 and 40% on Ag1) and 13% on O; and the lowest mode of the waves that double the cell, at q = (0, 1/2, 1/2), is 26 cm⁻¹, with 76% of its kinetic energy on Ag (44% on Ag2 and 32% on Ag1) and 15% on O. Under 40 cm⁻¹ the fit can be off by tens of cm⁻¹, and can hide a weak instability. A mode can be low because its atoms are heavy, so these shares needn't show which atom is held most loosely.", "At 300 K its phonons are strongly damped. Heat then also shifts their frequencies, which is left out, and can change the value by a third or more.", "A separate calculation of its harmonic spectrum, by frozen waves, found no imaginary mode at its own wavevectors."]}, "run_times": {"this_property": ["Drawing of randomly displaced supercells: 4 s on 4 vCPUs (Intel Xeon).", "r²SCAN single point, 62 runs: from 11 s (72 atoms, 4 k-points) to 39 s (120 atoms, 6 k-points) on 16 vCPUs (AMD EPYC), summing to 21 min.", "r²SCAN single point, 12 runs: from 34 s (72 atoms, 3 k-points) to 53 s (120 atoms, 1 k-point) on 4 vCPUs (AMD EPYC), summing to 9.5 min.", "r²SCAN DFPT permittivity and Born charges with their ground state (24 atoms, 54 k-points, further k-points of its own for the field's response): 22 s on 16 vCPUs (AMD EPYC).", "phono3py and FourPhonon, phonon Boltzmann transport with three-phonon scattering and randomly sampled four-phonon processes, after a fit of force constants to given forces (24 atoms, 275 three-phonon q-points): 6.8 min on 16 vCPUs (AMD EPYC).", "Together these used 8.1 vCPU-hours."]}}